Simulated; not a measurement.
{"formula": "Ba6ZnGa2", "space_group": "Immm", "property": "a calculation that gave no result", "of": {"calculation": "the analysis of the shells"}, "method": {"name": "the analysis of the shells, for the crystal as relaxed in r²SCAN", "program": "dft"}, "notes": ["The remaining notes are on the crystal's structure and ground state.", "r²SCAN can give a metal moments that are too large, or that the real one lacks, and can choose the wrong order."], "caution": "The crystal's structure or ground state is in some doubt; see the notes after the results.", "structure": {"cell": {"a": 11.654, "b": 11.254, "c": 12.084}, "sites": [["Ba", "8l", 0, 0.319, 0.3333], ["Ba", "8m", 0.1845, 0, 0.2423], ["Ba", "8n", 0.1732, 0.2693, 0], ["Zn", "2a", 0, 0, 0], ["Zn", "2c", 0.5, 0.5, 0], ["Ga", "4e", 0.3397, 0, 0], ["Ga", "4j", 0.5, 0, 0.3968]], "relaxed_in": "r²SCAN", "starting_structure": "a calculated one from the Alexandria database"}, "ground_state": {"method": "r²SCAN", "program": "dft", "energy_above_hull_meV_per_atom": 59, "magnetic_order": "ferrimagnetic", "kind_of_order_is_decided_in_this_method": false}, "notes_on_the_results": {"notes": ["The DFT code has no result, since this run didn't finish.", "The remaining notes are on the crystal's structure and ground state.", "The crystal's relaxation moved far from the starting structure.", "The magnetic order is undecided, since the orders that were compared may have ended in different structures or states.", "Relaxing the crystal in its magnetic order failed or led to another order, so its structure is not its own minimum."]}, "run_times": {"this_calculation": ["r²SCAN single point with density of states, with its SCF unconverged (72 atoms, 48 k-points, 147-point k-mesh for the density of states, spin-polarised): 2.6 h on 32 vCPUs (Intel Xeon).", "r²SCAN single point with density of states, out of memory (72 atoms, 48 k-points, 147-point k-mesh for the density of states, spin-polarised): 14 s on 32 vCPUs (Intel Xeon).", "r²SCAN single point with density of states, unfinished (72 atoms, 48 k-points, 147-point k-mesh for the density of states, spin-polarised): 5.0 h on 32 vCPUs (Intel Xeon).", "Together these used 242 vCPU-hours."]}}